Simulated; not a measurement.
{"formula": "Cs2HgCl4", "space_group": "Pnma", "property": "the elastic constants, and the bulk, shear and Young's moduli", "method": {"name": "small strains, starting from the crystal as relaxed in PBE", "program": "our DFT code", "run_in": "PBE", "as_run": ["Our DFT code strained the relaxed crystal, in PBE."], "in_general": "The cell is strained slightly along each independent direction, its atoms are relaxed, and the elastic constants are read from the stresses, in the ground state's own method and magnetic order. The moduli are Hill's means for a dense polycrystal at 0 K. They say how a perfect crystal gives at first, and nothing of when it yields or breaks. Our DFT code, VASP or ABINIT gives the forces and stresses, and our own scripts fit the constants to them. Outside our DFT code they also relax the atoms, and they correct VASP's stress for its cutoff."}, "notes": ["Our DFT code strained the relaxed crystal, in PBE."], "caution": "Some of these results are doubtful; see the notes after them.", "values": {"bulk_modulus_in_GPa": null, "shear_modulus_in_GPa": null, "Young's_modulus_in_GPa": null}, "structure": {"cell": {"a": 10.023, "b": 7.805, "c": 14.145}, "sites": [["Cs", "4c", 0.0163, 0.25, 0.1817], ["Cs", "4c", 0.383, 0.25, 0.9334], ["Hg", "4c", 0.2873, 0.25, 0.575], ["Cl", "4c", 0.0341, 0.25, 0.9222], ["Cl", "4c", 0.1833, 0.25, 0.4082], ["Cl", "8d", 0.175, 0.5094, 0.6482]], "relaxed_in": "PBE", "starting_structure": "a calculated one from the Materials Project"}, "notes_on_the_results": {"notes": ["Stiffness: a strain of about 1% moves atoms by up to 0.25 Å, too far for the stresses to be taken as linear in it, so there are no reliable elastic constants. The crystal is very soft along that motion, or unstable. Atoms of the site Cl2 move furthest, one of them roughly along b, under the strain ε₁ = +1%, ε₄ = +1.5% (x along a and y in the plane of a and b).", "A linear fit to the stresses all the same gives, in GPa, C₁₁ = 22.0, C₁₂ = 6.0, C₁₃ = 5.1, C₂₂ = 12.1, C₂₃ = 4.2, C₃₃ = 10.0, C₄₄ = −7.5, C₅₅ = 3.3, C₆₆ = 0.2 (atoms relaxed under strains of about 1%, x along a and y in the plane of a and b). By those the crystal would be mechanically unstable. These numbers may be far off, and don't count as results."]}, "run_times": {"this_calculation": ["Our DFT code, PBE relaxation in a fixed cell for the elastic constants, 6 runs (28 atoms, 16 k-points): from 17 s (4 steps) to 57 s (5 steps) on 16 vCPUs (AMD EPYC), summing to 3.4 min."]}}